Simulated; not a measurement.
{"formula": "In2O3", "space_group": "R-3c", "property": "point defect", "of": {"defect": "Mg on In's site"}, "method": {"name": "r²SCAN supercell at one k-point, searched from several starting structures in PBEsol, relaxed in VASP, given its energies by single points in our DFT code, corrected for its size, and set against HSE06's band edges", "program": "VASP 6.6.1 for the supercells' structures, with our DFT code for their energies, our DFT code for the band edges and the permittivity, and pydefect 0.10.1 for the correction", "known_error": "Twenty-four acceptors' levels were 0.26 eV from measured ones on average, and mostly too deep, and localised holes were up to 0.8 eV too deep; formation energies were 0.5 eV off for Schottky and Frenkel pairs, nearly all in halides, and a like calculation of neutral oxygen vacancies was 0.8 eV off. All those tests but the oxygen vacancies' had VASP's energies for the supercells, and not our DFT code's. The cells weren't relaxed again in our DFT code, which would usually change the energies only slightly. A capture's relaxation and emission peak are more sensitive to that."}, "notes": ["Charges from +1 to −1 were calculated, in a supercell of 60 atoms whose images lie 9.7 Å apart. There, at one mean-value k-point, away from Γ, VASP relaxed eight defect structures with PBEsol, and then, with r²SCAN, the best at each charge that the defect held. A relaxation stops, often at its first step in the second functional, once it is predicted to gain under 4 meV more in the first or 8 meV in the second, and that gain is counted. One that runs out of steps may have up to 50 meV left. The size correction (after Kumagai and Oba) uses a static permittivity of 11.1 to 14.0 by axis.", "O₂ is taken as no richer than at 1000 K and 1 bar, and all else is at 0 K.", "The remaining notes are on the crystal's structure and ground state.", "The measured crystal that matches it was made under high pressure, and may be only metastable at normal pressure.", "A real form can lie above another if it is made at high pressure or temperature. DFT can also misrank two forms, as r²SCAN puts rutile above anatase, and hcp Co above bcc.", "The gap of an oxide of Zn, Cd, In or tetravalent Sn in r²SCAN is often half the real one."], "caution": "Some of these results are doubtful; see the notes after them.", "values": {"host_band_gap_eV": 2.74, "stable_charges": [0, -1], "further_charges_may_be_stable": true, "transition_levels": [{"charges": "0/-1", "above_valence_band_eV": 1.01, "below_conduction_band_eV": 1.73, "kind": "hole localised at the defect"}], "formation_energy_with_fermi_level_at_valence_band_top_eV": {"+1": null, "0": 2.12, "-1": 3.12}, "formation_energy_with_fermi_level_in_mid_gap_eV": 1.76, "growth_for_these_energies": {"favours_the_defect": "most", "chemical_potentials_from_elements_at_0_K_eV": {"Mg": -4.85, "In": -2.92}, "in_equilibrium_with": ["O₂ gas at 1000 K and 1 bar", "solid MgO from the Materials Project"]}, "unpaired_electrons": {"0": 1, "-1": 0}, "capture_of_a_carrier": {"charge_before": 0, "captures": "electron", "zero_phonon_line_eV": 1.73, "relaxation_energy_eV": 1.01, "mean_phonon_energy_meV": 43, "huang_rhys_factor": 23.4, "classical_barrier_to_nonradiative_capture_eV": 0.13, "emission_peak_if_radiative_eV": 0.72, "emission_width_at_300_K_eV": 0.6}}, "structure": {"cell": {"a": 5.508, "c": 14.561}, "sites": [["In", "12c", 0, 0, 0.143], ["O", "18e", 0.2966, 0, 0.25]], "relaxed_in": "r²SCAN", "starting_structure": "a measured one from the Crystallography Open Database"}, "ground_state": {"method": "r²SCAN", "program": "our DFT code", "energy_above_hull_meV_per_atom": 21, "magnetic_order": "none"}, "notes_on_the_results": {"notes": ["Aligned by the mean electrostatic potential, HSE06's valence-band top lies 0.75 eV below r²SCAN's, and its conduction-band bottom 0.17 eV above r²SCAN's, whose gap is 1.81 eV with the supercell's settings. Unless it is said below, a deep level stays put while those edges move, so its depth changes by that edge's shift.", "The formation energies and levels are from single points in our DFT code with r²SCAN, at the same k-point, on the structures that VASP relaxed: the perfect cell's and the defect's at charges of +1, 0 and −1, and also as the trapped hole distorts it. The elements' energies are our DFT code's too, as the chemical potentials are. The structures, the spins, the orbitals that decide which states count and the relaxation that follows a capture are VASP's. So are r²SCAN's own gap and band edges above, and the energy by which the perfect crystal traps a carrier, which therefore compares only roughly with the energies here.", "At the level (0/−1) the hole is localised on a single O (one with 3 In and 1 Mg neighbours). Its energy is taken from the orbital that it empties, in the distorted cell with that orbital filled, since r²SCAN would spread it out, and moves with the valence-band top from r²SCAN to HSE06. It isn't known whether the defect can turn positive, since no starting structure put a second hole into the first one's distortion.", "At a charge of −1, it has 6 O at 2.07 to 2.22 Å, where In had 6 O at 2.13 to 2.26 Å. At a charge of 0 the defect has the localised hole. 68% of its orbital is on one O, with 12% on another O nearby. The first O's bond to Mg, of 2.08 Å, hardly changes, and its 3 bonds to In, of 2.11 to 2.25 Å, lengthen by between 0.05 and 0.38 Å. The O moves 0.26 Å relative to those neighbours.", "At a charge of +1 it or the atoms near it can rearrange, but the best such structure that was found didn't come out stable: it has 6 O at 1.94 to 2.36 Å, where In had 6 O at 2.13 to 2.26 Å, and lies 0.3 Å off the site, and one O atom has moved 1.4 Å off its site.", "At a charge of 0 the defect can capture an electron from the conduction-band bottom, which frees 1.73 eV. The atoms then move, by 2.6 amu^½ Å in mass-weighted distance, and give 1.01 eV to phonons, so the emission peaks at 0.72 eV. Of that relaxation, 0.31 eV is the correction for the cell's size, mostly for the ions' polarisation beyond it. The motion and its forces are only those within the cell. By the forces that set off that motion, the phonons' mean energy is 43 meV, and so the Huang–Rhys factor is 23. That makes the band 0.49 eV wide at half its height in the cold, and 0.60 eV at 300 K. The two states' parabolas cross 0.13 eV up, which is the classical barrier to capture without light. Any error in HSE06's gap passes into these energies. Stiff modes rule the phonons' mean energy, so the Huang–Rhys factor is a lower bound. In our tests in GaN, this method's emission peaks were 0.15 to 0.9 eV too low.", "By this method a hole also traps itself in the perfect crystal, by 0.34 eV, so no more than the rest of its depth binds it to the defect.", "Only the nearest neighbours are listed, so longer bonds may be left out. HSE06 often makes so wide a gap too narrow, by a few tenths of an eV or, in the widest, by over 2 eV, so levels may lie further from one edge or both than is given, and one just inside the true gap may be missed. The edges' error also passes into the formation energies of charged states, and of those with a shallow or localised carrier.", "With two or more holes, this defect may have a lower structure than the search found, since two O atoms can then bond, and not every pair was tried. So the values that this is likeliest to change aren't given, and the others are for the structures that were found.", "The remaining notes are on the crystal's structure and ground state.", "The crystal lies 21 meV per atom above another structure of this formula, a measured one (COD 2310009) in space group Ia-3."]}, "run_times": {"this_property": ["Our DFT code, r²SCAN single point, 6 runs: from 6 s (10 atoms, 4×4×4 k-mesh) to 28 s (60 atoms, 1 k-point, charged cell) on 4 vCPUs (Intel Xeon), summing to 96 s.", "Our DFT code, HSE06 single point with band energies, 2 runs (10 atoms, 4×4×4 k-mesh, bands at 1 k-point): 9 to 13 s each on 16 vCPUs (AMD EPYC).", "Our DFT code, r²SCAN single point with band energies, 2 runs (10 atoms, 196 k-points): 7 s (bands at 16 k-points) and 11 s (bands at 4 k-points) on 4 vCPUs (Intel Xeon).", "Our DFT code, r²SCAN DFPT Γ-point phonons, permittivity and Born charges with their ground state (10 atoms, 5×5×5 k-mesh, further k-points of its own for the field's response): 52 s on 4 vCPUs (Intel Xeon 6975P-C).", "pydefect, finite-size charge corrections, 15 runs: 2 to 3 s each on 4 vCPUs, summing to 32 s.", "Its runs, timed or not, include those on the perfect crystal, and any on an element, but not those behind its hull of competing phases."]}}